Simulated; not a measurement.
{"formula": "LuNi", "space_group": "Pnma", "property": "cell", "units": {"volume": "Å³ per atom", "a": "Å", "b": "Å", "c": "Å"}, "notes": ["A calculated cell leaves out zero-point and thermal expansion, unless its method names them.", "The starting structure is a calculated one from the Materials Project, with 8 atoms in the primitive cell.", "A method without structure_from relaxed the crystal itself. Its time sums all of its runs on this crystal, with any search of magnetic orders. A method with structure_from starts from that ground state, whose runs its time leaves out, and so does one with relaxed_again_from, which then relaxes the crystal by its own method. Runs on elements and free atoms, which many crystals share, are mostly left out too. Machines differ, so like runs' times can differ severalfold. K-points are counted before symmetry."], "calculated": {"learned potentials": [{"method": "MACE-MPA-0 (a learned potential that was trained on PBE), at its own relaxed structure and not DFT's", "program": "UPET 0.3.1; MACE 0.3.16; ASE 3.30", "calculation": "a look by learned potentials", "values": {"volume": 18.8}, "vCPU_hours": 0.5, "longest_run": "The learned potentials MACE-MPA-0, PET-MAD, PET-OMat and PET-OMATPES, relaxation in each (36 atoms): 44 s on 4 vCPUs (Intel Xeon)", "time_is_shared_with": ["PET-OMATPES", "PET-OMat"]}, {"method": "PET-OMat (a learned potential that was trained on PBE), at its own relaxed structure and not DFT's", "program": "UPET 0.3.1; MACE 0.3.16; ASE 3.30", "calculation": "a look by learned potentials", "values": {"volume": 18.62}, "vCPU_hours": 0.5, "longest_run": "The learned potentials MACE-MPA-0, PET-MAD, PET-OMat and PET-OMATPES, relaxation in each (36 atoms): 44 s on 4 vCPUs (Intel Xeon)", "time_is_shared_with": ["PET-OMATPES", "MACE-MPA-0"]}, {"method": "PET-OMATPES (a learned potential that was trained on r²SCAN), at its own relaxed structure and not DFT's", "program": "UPET 0.3.1; MACE 0.3.16; ASE 3.30", "calculation": "a look by learned potentials", "values": {"volume": 18.3}, "vCPU_hours": 0.5, "longest_run": "The learned potentials MACE-MPA-0, PET-MAD, PET-OMat and PET-OMATPES, relaxation in each (36 atoms): 44 s on 4 vCPUs (Intel Xeon)", "time_is_shared_with": ["PET-OMat", "MACE-MPA-0"]}], "the local density approximation": [{"method": "LDA", "program": "our DFT code", "values": {"volume": 17.16, "a": 6.652, "b": 4.014, "c": 5.141}, "vCPU_hours": 0.37, "longest_run": "Our DFT code, LDA single point (8 atoms, 240 k-points, spin-polarised, light settings): 36 s on 4 vCPUs (Intel Xeon)"}], "GGAs": [{"method": "AM05", "program": "VASP 6.6.1", "values": {"volume": 18.01, "a": 6.817, "b": 4.015, "c": 5.264}}, {"method": "BLYP", "program": "our DFT code", "values": {"volume": 19.52, "a": 7.021, "b": 4.127, "c": 5.39}, "vCPU_hours": 0.3, "longest_run": "Our DFT code, BLYP single point with band energies (8 atoms, 280 k-points, bands at 250 k-points): 30 s on 4 vCPUs (AMD EPYC)"}, {"method": "PBE", "program": "VASP 6.6.1", "values": {"volume": 18.97, "a": 6.971, "b": 4.066, "c": 5.353}}, {"method": "PBE", "program": "our DFT code", "values": {"volume": 18.89, "a": 6.951, "b": 4.064, "c": 5.35}, "vCPU_hours": 0.41, "longest_run": "Our DFT code, PBE single point (8 atoms, 576 k-points): 48 s on 4 vCPUs (Intel Xeon)"}, {"method": "PBEsol", "program": "our DFT code", "values": {"volume": 17.95, "a": 6.821, "b": 4.006, "c": 5.255}, "vCPU_hours": 0.49, "longest_run": "Our DFT code, PBEsol single point (8 atoms, 224 k-points, spin-polarised, light settings): 59 s on 4 vCPUs (Intel Xeon)"}, {"method": "PBEsol", "program": "VASP 6.6.1", "values": {"volume": 18.01, "a": 6.828, "b": 4.012, "c": 5.259}}, {"method": "revPBE", "program": "our DFT code", "values": {"volume": 19.38, "a": 7.02, "b": 4.09, "c": 5.4}, "vCPU_hours": 0.38, "longest_run": "Our DFT code, revPBE single point (8 atoms, 210 k-points, spin-polarised, light settings): 28 s on 4 vCPUs (AMD EPYC)"}, {"method": "RPBE", "program": "our DFT code", "values": {"volume": 19.57, "a": 7.044, "b": 4.102, "c": 5.419}, "vCPU_hours": 0.53, "longest_run": "Our DFT code, RPBE single point (8 atoms, 210 k-points, spin-polarised, light settings): 61 s on 4 vCPUs (Intel Xeon)"}], "GGAs with dispersion forces": [{"method": "BEEF-vdW", "program": "VASP 6.6.1", "values": {"volume": 19.17, "a": 6.927, "b": 4.123, "c": 5.369}}, {"method": "optB86b-vdW", "program": "VASP 6.6.1", "values": {"volume": 18.25, "a": 6.821, "b": 4.05, "c": 5.284}}, {"method": "optB88-vdW", "program": "VASP 6.6.1", "values": {"volume": 18.51, "a": 6.853, "b": 4.074, "c": 5.305}}, {"method": "PBE+D3", "program": "our DFT code", "values": {"volume": 18.16, "a": 6.81, "b": 4.044, "c": 5.275}, "vCPU_hours": 0.31, "longest_run": "Our DFT code, PBE+D3 single point with band energies (8 atoms, 320 k-points, bands at 270 k-points): 21 s on 4 vCPUs (AMD EPYC)"}, {"method": "rev-vdW-DF2", "program": "VASP 6.6.1", "values": {"volume": 18.33, "a": 6.832, "b": 4.057, "c": 5.291}}, {"method": "revPBE+D3", "program": "our DFT code", "values": {"volume": 17.99, "a": 6.749, "b": 4.056, "c": 5.257}, "vCPU_hours": 0.37, "longest_run": "Our DFT code, revPBE+D3 relaxation (8 atoms, 280 k-points, 6 steps): 48 s on 4 vCPUs (Intel Xeon)"}, {"method": "rVV10", "program": "VASP 6.6.1", "values": {"volume": 18.95, "a": 6.902, "b": 4.105, "c": 5.35}}, {"method": "vdW-DF-cx", "program": "VASP 6.6.1", "values": {"volume": 18.03, "a": 6.823, "b": 4.023, "c": 5.254}}, {"method": "vdW-DF2", "program": "VASP 6.6.1", "values": {"volume": 19.98, "a": 7.016, "b": 4.198, "c": 5.427}}, {"method": "vdW-DF3-opt2", "program": "VASP 6.6.1", "values": {"volume": 18.24, "a": 6.819, "b": 4.052, "c": 5.281}}], "meta-GGAs": [{"method": "LAK", "program": "VASP 6.6.1", "values": {"volume": 19.37, "a": 7.024, "b": 4.077, "c": 5.411}}, {"method": "MS2", "program": "VASP 6.6.1", "values": {"volume": 18.11, "a": 6.823, "b": 4.028, "c": 5.273}}, {"method": "OFR2", "program": "VASP 6.6.1", "values": {"volume": 18.1, "a": 6.869, "b": 3.997, "c": 5.274}}, {"method": "r²SCAN", "program": "our DFT code", "values": {"volume": 18.42, "a": 6.919, "b": 4.011, "c": 5.31}, "vCPU_hours": 0.55, "longest_run": "Our DFT code, r²SCAN single point (8 atoms, 224 k-points, spin-polarised, light settings): 41 s on 4 vCPUs (AMD EPYC)"}, {"method": "r²SCAN", "program": "VASP 6.6.1", "values": {"volume": 18.52, "a": 6.949, "b": 4.009, "c": 5.317}}, {"method": "r²SCAN", "program": "ABINIT 10.8.3", "values": {"volume": 18.53, "a": 6.961, "b": 4.006, "c": 5.317}}, {"method": "r²SCAN+D3", "program": "our DFT code", "values": {"volume": 18.09, "a": 6.856, "b": 4.001, "c": 5.275}, "vCPU_hours": 0.54, "longest_run": "Our DFT code, r²SCAN+D3 single point (8 atoms, 224 k-points, spin-polarised, light settings): 37 s on 4 vCPUs (AMD EPYC)"}, {"method": "r²SCAN+D4", "program": "our DFT code", "values": {"volume": 18.27, "a": 6.89, "b": 4.008, "c": 5.294}, "vCPU_hours": 0.52, "longest_run": "Our DFT code, r²SCAN+D4 single point (8 atoms, 224 k-points, spin-polarised, light settings): 35 s on 4 vCPUs (AMD EPYC)"}, {"method": "r²SCAN+rVV10", "program": "our DFT code", "values": {"volume": 18.15, "a": 6.871, "b": 4.001, "c": 5.282}, "vCPU_hours": 0.45, "longest_run": "Our DFT code, r²SCAN+rVV10 single point (8 atoms, 224 k-points, spin-polarised, light settings): 34 s on 4 vCPUs (AMD EPYC)"}], "hybrid functionals": [{"method": "B3LYP", "program": "our DFT code", "values": {"volume": 19.27, "a": 6.999, "b": 4.115, "c": 5.354}, "vCPU_hours": 5.0, "longest_run": "Our DFT code, B3LYP single point (8 atoms, 72 k-points, spin-polarised): 5.2 min on 16 vCPUs (AMD EPYC)"}, {"method": "HSE06", "program": "our DFT code", "values": {"volume": 18.65, "a": 6.653, "b": 4.325, "c": 5.184}, "vCPU_hours": 5.3, "longest_run": "Our DFT code, HSE06 relaxation (8 atoms, 72 k-points, 15 steps): 10 min on 16 vCPUs (AMD EPYC)"}, {"method": "HSE06+D3", "program": "our DFT code", "values": {"volume": 17.72, "a": 6.551, "b": 4.208, "c": 5.141}, "vCPU_hours": 6.5, "longest_run": "Our DFT code, HSE06+D3 relaxation (8 atoms, 72 k-points, 11 steps): 9.5 min on 16 vCPUs (AMD EPYC)"}, {"method": "HSEsol", "program": "our DFT code", "values": {"volume": 18.16, "a": 6.745, "b": 4.063, "c": 5.3}, "vCPU_hours": 9.1, "longest_run": "Our DFT code, HSEsol relaxation (8 atoms, 72 k-points, 12 steps): 12 min on 16 vCPUs (AMD EPYC)"}, {"method": "PBE0", "program": "our DFT code", "values": {"volume": 18.83, "a": 6.941, "b": 4.077, "c": 5.322}, "vCPU_hours": 5.6, "longest_run": "Our DFT code, PBE0 single point (8 atoms, 72 k-points, spin-polarised): 7.5 min on 16 vCPUs (AMD EPYC)"}, {"method": "r²SCAN0", "program": "our DFT code", "values": {"volume": 18.56, "a": 6.936, "b": 4.04, "c": 5.297}, "vCPU_hours": 4.0, "longest_run": "Our DFT code, r²SCAN0 relaxation (8 atoms, 72 k-points, 5 steps): 4.5 min on 16 vCPUs (AMD EPYC)"}, {"method": "r²SCANh", "program": "our DFT code", "values": {"volume": 18.47, "a": 6.944, "b": 4.014, "c": 5.302}, "vCPU_hours": 4.0, "longest_run": "Our DFT code, r²SCANh relaxation (8 atoms, 72 k-points, 4 steps): 5.7 min on 16 vCPUs (AMD EPYC)"}]}, "without_a_value": [{"methods": ["SCAN in VASP"], "why": "Our set-up doesn't run it."}, {"methods": ["PBE+U in our DFT code"], "why": "Our set-up doesn't run it: PBE+U's Hubbard U and elements' energies were fitted to oxides, and don't hold in an alloy."}, {"methods": ["revTPSS in VASP"], "why": "Our set-up doesn't run it."}, {"methods": ["r²SCAN-L in VASP"], "why": "Our set-up doesn't run it."}]}